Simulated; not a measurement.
{"formula": "Ca2Au7Sn2", "space_group": "C2/m", "property": "optical response and colour of a metal", "method": {"name": "r²SCAN", "program": "dft", "known_error": "In our tests on 21 metals, its reflectance near 633 nm missed the measured one by 4 percentage points in the median, but by 19 to 28 in copper, TiN and AuAl₂, and in an earlier test by 38 in VN."}, "notes": ["The spectrum is that of independent particles, without local fields or spin–orbit coupling. The free electrons' damping isn't calculated, but taken as 0.1 eV. The transitions between bands are smeared by 0.1 eV, and their lifetimes, which would smooth peaks and dips, are left out.", "A reflectance is a flat surface's at normal incidence, and the colour is that of its mirror reflection in daylight. They and ε are means over polarisations. The film is free-standing and has that mean ε, and the sunlight is AM1.5G. The sphere is far smaller than the wavelength, and a value for a range is a mean over photon energy.", "r²SCAN puts the filled d bands of Au too high, so any transitions from them begin too low, in a true metal by some tenths of an eV.", "The lowest plasmon is taken as the first energy at which ε₁ rises through zero with an ε₂ under 2, or under 5 if that zero is sharp. The strongest peak of energy loss can lie far higher. Over 8 eV ε₁ often grazes zero, so the plasmon can be many eV wide, and another zero could have counted. Its energy hasn't been tested against measurement."], "values": {"unscreened_plasma_energy_of_free_electrons_eV": 4.81, "least_unscreened_plasma_energy_over_polarisations_eV": 4.11, "polarisation_of_plasmon_and_onset": "in the direction in which the crystal conducts best", "lowest_plasmon_eV": 10.95, "interband_onset_eV": null, "reflectance_percent": {"450 nm": 56, "550 nm": 62, "633 nm": 65, "650 nm": 66}, "permittivity_at_633_nm": {"ε1": -9.5, "ε2": 16}, "interband_ε2": {"0.5 eV": 93, "0.75 eV": 58, "1 eV": 35, "1.25 eV": 26, "1.5 eV": 21, "2 eV": 15, "3 eV": 8.7, "5 eV": 5.1}, "plasmonic_quality_−ε1/ε2_at_633_nm": 0.6, "colour_CIELAB": {"L*": 83, "a*": 0, "b*": 5, "C*": 5}, "sunlight_absorbed_by_an_opaque_piece_percent": 33, "daylight_through_a_10_nm_film_percent": 29, "width_of_hyperbolic_range_eV": 0.0, "absorption_of_a_small_sphere_in_water_um2_per_um3": {"400 to 700 nm": 21, "700 to 1350 nm": 4.6}, "mean_interband_ε2_from_800_to_2500_nm": 42}, "structure": {"cell": {"a": 10.31, "b": 9.492, "c": 5.467, "beta": 117.95}, "sites": [["Ca", "4g", 0, 0.2095, 0], ["Au", "2c", 0, 0, 0.5], ["Au", "4i", 0.2524, 0, 0.0276], ["Au", "8j", 0.1646, 0.2452, 0.6579], ["Sn", "4i", 0.3441, 0, 0.5973]], "relaxed_in": "r²SCAN", "starting_structure": "a calculated one from the Alexandria database"}, "ground_state": {"method": "r²SCAN", "program": "dft", "energy_above_hull_meV_per_atom": 44, "magnetic_order": "none"}, "notes_on_the_results": {"notes": ["The free electrons' plasma energy is 4.81 eV (5.5 along b, 4.8 perpendicular to the ab plane and 4.1 along a). The plasmon is given for light polarised in the direction in which the crystal conducts best. With the transitions between bands, the lowest plasmon lies at 10.95 eV, where that polarisation's ε₁ rises through zero and ε₂, with the free electrons' part, is 1.5.", "For light polarised in the direction in which the crystal conducts best, the ε₂ of the transitions between bands is already over 1 at 0.3 eV, the lowest energy that is looked at, so no onset is given. A clear window, in which it stays under 1 just above the plasmon, is looked for only where the plasmon lies under 5 eV.", "At 633 nm, by axis, ε is −15 + 14i along b, −10 + 15i at 52° from c and −3.7 + 19i at 24° from a. Depending on the polarisation, the reflectance runs from 58 to 73%, a contrast of 15 points.", "The absorption of a small sphere of it in water has no strong, clear peak between 0.5 and 5 eV, but rises to 85 μm² per μm³ by 5 eV. The sphere's plasmon needs ε₁ near −3.5 and a small ε₂.", "From 5.30 eV to 6.26 eV, ε₁ is negative for one polarisation and positive for another, and that is the widest of several such stretches. But to count as hyperbolic it has to be larger in size than ε₂ in both, and no such range is 0.05 eV wide. Within that stretch it comes nearest at 6.08 eV, where ε is −1.6 + 3.9i along b and 0.41 + 4.7i nearly perpendicular to the bc plane."]}, "run_times": {"this_property": ["r²SCAN single point with independent-particle optics (11 atoms, 288 k-points, 144-point k-mesh for the optics, 170 bands, k·p interpolation between the k-points): 62 s on 16 vCPUs (AMD EPYC)."]}}